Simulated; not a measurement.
{"formula": "La4Cu2ZnMoO12", "space_group": "C2/m", "property": "band gap", "method": {"name": "HSE06, without phonons or spin–orbit coupling", "program": "dft", "known_error": "In our tests on nine magnetic oxides of copper, HSE06's gap was always wider than the measured one, by 1.4 eV on average."}, "notes": ["Whether the gap is direct is left open, since the calculated cell is nearly 2 copies of a smaller one, whose bands it folds together.", "Excitations within a partly filled d shell can absorb light far below this gap.", "The remaining notes are on the crystal's structure and ground state.", "r²SCAN can choose the wrong magnetic order, or give one to a crystal that really has none."], "structure": {"cell": {"a": 13.825, "b": 7.959, "c": 12.919, "beta": 122.32}, "sites": [["La", "2a", 0, 0, 0], ["La", "2b", 0, 0.5, 0], ["La", "4e", 0.25, 0.25, 0], ["La", "4h", 0, 0.2407, 0.5], ["La", "4i", 0.2451, 0, 0.4969], ["Cu", "8j", 0.1986, 0.2146, 0.2506], ["Zn", "4i", 0.0226, 0, 0.7526], ["Mo", "4i", 0.4628, 0, 0.2531], ["O", "4i", 0.0369, 0, 0.4133], ["O", "4i", 0.1279, 0, 0.9175], ["O", "4i", 0.131, 0, 0.2522], ["O", "4i", 0.3721, 0, 0.0769], ["O", "4i", 0.4085, 0, 0.7494], ["O", "4i", 0.4534, 0, 0.5738], ["O", "8j", 0.1006, 0.2984, 0.749], ["O", "8j", 0.1267, 0.2516, 0.0852], ["O", "8j", 0.2073, 0.2464, 0.584]], "relaxed_in": "r²SCAN", "starting_structure": "a calculated one from the Materials Project"}, "values": {"band_gap_eV": 3.4, "gap_type": null, "least_direct_gap_eV": null, "sizes_of_the_largest_moments_within_atomic_spheres_μB": {"Cu": 0.67}}, "ground_state": {"method": "r²SCAN", "program": "dft", "energy_above_hull_meV_per_atom": 23, "band_gap_eV": 1.34, "magnetic_order": "antiferromagnetic"}, "notes_on_the_results": {"notes": ["The remaining notes are on the crystal's structure and ground state.", "The crystal's relaxation began in space group P-1 with 40 atoms in the primitive cell, and ended within 0.03 Å of the higher symmetry of space group C2/m."]}, "run_times": {"this_property": ["HSE06 single point with band energies (40 atoms, 12 k-points, bands at 9 k-points, spin-polarised): 3.8 min on 32 vCPUs (Intel Xeon)."]}}